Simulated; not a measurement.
{"material": "CaCo2Si2", "space_group": "I4/mmm (139)", "method": "Plane-wave PAW DFT in our DFT code, on a perfect, fully ordered crystal, which may really be disordered, or stable only at another pressure or temperature. The main method, r²SCAN, relaxed it at 0 K within its space group, and searched its primitive cell for a lower electronic or magnetic state. Its Fermi surface is in r²SCAN, PBEsol, LAK (the meta-GGA of Lebeda, Aschebrock and Kümmel) and HSE06, all from that structure and any moments, with no further search. Spin–orbit coupling is left out unless it's named. The interpolated bands were cut into sheets at a row of energies, for a thermal mean at 295 K, and Chambers's formula was summed over the electrons' semiclassical orbits on them, without magnetic breakdown. Except in any section on phonons, the scattering isn't calculated. Every state is assumed to have either the same mean free path λ or the same relaxation time, whose size then cancels from the weak-field Hall coefficient.", "definitions": "The Hall tensor R is that of E = (R B) × J, and is negative for electrons. Its mean is a third of its trace. The Hall density is 1/|eR|, from that mean, and counts the carriers only for a single round pocket. ρλ is the resistivity times an equal path, and its mean is that of the mean conductivity. The Hall mobility is the size of the mean R over the mean resistivity, so in an anisotropic metal it mixes directions. It's left out where the anisotropy is extreme, or puts it above the mobility for every choice of axes. The ballistic conductance is per area of the named plane. x lies along a, y in the plane of a and b, and z at right angles to both.", "tests": "Our tests, as shares of a Hall tensor's largest component (or of 0.5e-10 m³/C, if that is more), for assumed scattering: in the main method, finer meshes and sheets moved about 4,000 metals' tensors at 0 K by a median 0.3%, about one in 100 by over 10%, and the worst by 56%. Our own sum over the triangles stands in for the orbits where the usual sheets failed, where ρλ differs over tenfold between directions, or where the tensors at 0 and 295 K lie very far apart. In PBEsol, VASP with BoltzTraP2 repeated 131 cells of up to 8 atoms within a median 2.5% for equal paths and 5% for equal times, though a tenth were over about 20% off, and the worst 73%. The finer settings moved the mean transverse magnetoresistance at 100 T nm by a median 0.3% of itself and up to 20%, where it's over 0.001%. HSE06's k-mesh is twice as coarse as the others', and neither it nor the phonons' meshes were tested.", "lab_check": "Our Hall coefficients missed their lab check, which was fixed beforehand for equal paths. In 15 nonmagnetic compounds at room temperature, two of them silicides and none an aluminide, the main method's differed from the measured ones by a median 59%, with one sign wrong, and 5 of 14 elements' signs were wrong too. For equal times the compounds' differed by 57%, with no sign wrong. With the phonons' own scattering they differed by 39%, with no sign wrong, in the 14 that gave a value. Most of the measurements are of films or were read off figures, and three doubtful ones were left out. Other studies of three of our worst misses, which we looked for only afterwards, differ from those used by up to tenfold and lie nearer to ours, so these figures may overstate our errors up to twofold.", "series": ["Crystals in I4/mmm with 2 Co, 2 Si and 1 X in the primitive cell: Hall coefficients", "Crystals in I4/mmm with 1 Ca, 2 Si and 2 X in the primitive cell: Hall coefficients"], "doubts": ["Some of these results are doubtful; see the notes after them."], "with_the_phonons'_scattering": "Its phonons weren't calculated, so its stability is unchecked too.", "Hall_coefficient_at_295_K_for_assumed_scattering_1e-10_m3_C": {"r²SCAN": {"equal_mean_free_paths": {"field along a": 1.87, "field along c": -2.92, "mean": 0.273}, "equal_relaxation_times": {"field along a": 2.96, "field along c": -0.458, "mean": 1.82}}, "PBEsol": {"equal_mean_free_paths": {"field along a": 1.58, "field along c": -5.02, "mean": -0.616}, "equal_relaxation_times": {"field along a": 2.85, "field along c": -1.23, "mean": 1.49}}, "LAK": {"equal_mean_free_paths": {"field along a": 1.86, "field along c": -2.19, "mean": 0.512}, "equal_relaxation_times": {"field along a": 2.87, "field along c": -0.698, "mean": 1.68}}, "HSE06": {"equal_mean_free_paths": {"field along a": 1.7, "field along c": -2.23, "mean": 0.386}, "equal_relaxation_times": {"field along a": 2.75, "field along c": -0.997, "mean": 1.5}}}, "its_mean_for_equal_paths": {"sign": "The methods disagree on its sign.", "range_across_methods_1e-10_m3_C": 1.13, "as_percent_of_their_mean_size": 250.0, "equal_times_give_the_opposite_sign_in": ["PBEsol"]}, "from_that_mean": {"LAK": {"sign": "as of holes", "Hall_density_1e22_per_cm3": 12.2, "Hall_density_per_atom": 1.8, "Hall_mobility_for_each_nm_of_path_cm2_V_s": 0.313}, "HSE06": {"sign": "as of holes", "Hall_density_1e22_per_cm3": 16.2, "Hall_density_per_atom": 2.39, "Hall_mobility_for_each_nm_of_path_cm2_V_s": 0.235}}, "by_band_in_r²SCAN_for_equal_paths": {"about": "The bands near the Fermi level, upwards in energy, but for those with next to no part. Two that a screw axis sticks together on a face of the zone count as one.", "bands": [{"percent_of_the_conductivity": 52.7, "part_of_the_mean_Hall_coefficient_1e-10_m3_C": 2.12}, {"percent_of_the_conductivity": 47.3, "part_of_the_mean_Hall_coefficient_1e-10_m3_C": -1.84}]}, "magnetoresistance": {"about": "The rise of the resistivity in a field, in % and to no finer than 0.001, for equal paths. It depends only on the field times the path. A mean is over fields and currents along x, y and z. These values have no lab check.", "transverse_mean": {"r²SCAN": {"100 T nm": 0.41, "1000 T nm": 13.0}, "PBEsol": {"100 T nm": 0.59, "1000 T nm": 17.0}, "LAK": {"100 T nm": 0.33, "1000 T nm": 12.0}, "HSE06": {"100 T nm": 0.32, "1000 T nm": 12.0}}, "longitudinal_mean": {"r²SCAN": {"100 T nm": 0.12, "1000 T nm": 5.6}, "PBEsol": {"100 T nm": 0.13, "1000 T nm": 6.0}, "LAK": {"100 T nm": 0.11, "1000 T nm": 5.5}, "HSE06": {"100 T nm": 0.11, "1000 T nm": 5.3}}, "in_r²SCAN_at_100_T_nm": {"field along x": {"current along x": 0.11, "current along y": 0.27, "current along z": 0.64}, "field along y": {"current along x": 0.27, "current along y": 0.11, "current along z": 0.64}, "field along z": {"current along x": 0.32, "current along y": 0.32, "current along z": 0.13}}}, "Fermi_surface": {"r²SCAN": {"rho_lambda_1e-16_ohm_m2": {"along a": 18.8, "along c": 12.7, "mean": 16.2}, "mean_speed_1e5_m_s": 5.65, "ballistic_conductance_1e15_S_m2": {"(001)": 0.543, "(100)": 0.425, "(110)": 0.416, "(101)": 0.449, "(111)": 0.424}}, "PBEsol": {"rho_lambda_1e-16_ohm_m2": {"along a": 16.9, "along c": 12.3, "mean": 15.0}, "mean_speed_1e5_m_s": 5.06, "ballistic_conductance_1e15_S_m2": {"(001)": 0.56, "(100)": 0.463, "(110)": 0.461, "(101)": 0.485, "(111)": 0.467}}, "LAK": {"rho_lambda_1e-16_ohm_m2": {"along a": 19.0, "along c": 12.7, "mean": 16.3}, "mean_speed_1e5_m_s": 5.83, "ballistic_conductance_1e15_S_m2": {"(001)": 0.543, "(100)": 0.422, "(110)": 0.411, "(101)": 0.446, "(111)": 0.419}}, "HSE06": {"rho_lambda_1e-16_ohm_m2": {"along a": 19.7, "along c": 12.4, "mean": 16.5}, "mean_speed_1e5_m_s": 7.7, "ballistic_conductance_1e15_S_m2": {"(001)": 0.552, "(100)": 0.409, "(110)": 0.4, "(101)": 0.44, "(111)": 0.411}}}, "at_0_K": {"Hall_coefficient_1e-10_m3_C": {"r²SCAN": {"equal_mean_free_paths": {"field along a": 1.9, "field along c": -2.2, "mean": 0.533}, "equal_relaxation_times": {"field along a": 2.97, "field along c": -0.402, "mean": 1.84}}}, "largest_change_of_a_component_with_finer_meshes_and_sheets_in_r²SCAN": {"equal_mean_free_paths": {"1e-10_m3_C": 0.002, "percent_of_the_largest_component": 0.1}, "equal_relaxation_times": {"1e-10_m3_C": 0.002, "percent_of_the_largest_component": 0.1}}}, "copper_calculated_likewise": {"Hall_coefficient_at_295_K_1e-10_m3_C": {"with_the_phonons'_scattering": {"r²SCAN": -0.399, "PBEsol": -0.389, "RPBE": -0.477}, "equal_mean_free_paths": {"r²SCAN": -0.357, "PBEsol": -0.358, "LAK": -0.35, "HSE06": -0.375}, "equal_relaxation_times": {"r²SCAN": -0.452, "PBEsol": -0.453, "LAK": -0.444, "HSE06": -0.472}}, "transverse_magnetoresistance_at_100_T_nm_percent": {"r²SCAN": 0.027, "PBEsol": 0.027, "LAK": 0.027, "HSE06": 0.028}}, "structure_in_r²SCAN": {"conventional_cell": {"lengths_A": [3.8656, 3.8656, 9.8806], "angles_deg": [90.0, 90.0, 90.0]}, "primitive_vectors_A": [[-1.9328, 1.9328, 4.9403], [1.9328, -1.9328, 4.9403], [1.9328, 1.9328, -4.9403]], "fractional_sites": [["Ca", 0.0, 0.0, 0.0], ["Co", 0.75, 0.25, 0.5], ["Co", 0.25, 0.75, 0.5], ["Si", 0.3663, 0.3663, 0.0], ["Si", 0.6337, 0.6337, 0.0]]}, "notes_on_the_results": {"doubts": ["In HSE06 the program warned of a possible lower state, with a gap or unpaired spins, though true metals can get that warning too. None was searched for.", "In r²SCAN its bands' parts of the mean Hall coefficient for equal paths nearly cancel, so unequal scattering could change even its sign."]}, "run_times": ["r²SCAN relaxation of the crystal, with a search for lower electronic states, in our DFT code (5 atoms): 440 s on 32 vCPUs (AMD EPYC 9755).", "r²SCAN Fermi sheets at 295 K, with their orbits in a magnetic field, in our DFT code (5 atoms): 175 s on 16 vCPUs (Intel Xeon).", "r²SCAN Fermi sheets at 0 K, with their orbits in a magnetic field, in our DFT code, 2 runs (5 atoms): 20 to 114 s each on 16 vCPUs (AMD EPYC, Intel Xeon).", "PBEsol Fermi sheets at 295 K, with their orbits in a magnetic field, in our DFT code (5 atoms): 143 s on 16 vCPUs (Intel Xeon).", "LAK Fermi sheets at 295 K, with their orbits in a magnetic field, in our DFT code (5 atoms): 92 s on 16 vCPUs (Intel Xeon).", "HSE06 Fermi sheets at 295 K, with their orbits in a magnetic field, in our DFT code (5 atoms): 109 s on 16 vCPUs (Intel Xeon)."]}